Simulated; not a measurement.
{"step": "CuH* + H* → Cu* + H2*", "face": "θ-CuAl₂(001)", "about": "Part of a network of reactions for the thermal atomic layer deposition of CuAl2 on itself. The slab was cut from the crystal at rev-vdW-DF2's lattice (a = 6.044, c = 4.870 Å), and is 7.1 Å thick, with its lowest 55% of atoms held and Al outermost. In rev-vdW-DF2 it had the lowest surface energy of 29 endings of 9 low-index faces that aren't polar, each in its smallest cell, at chemical potentials midway between those of the film's equilibria with its two neighbouring solids. In rev-vdW-DF2's tests of this slab with Cl, CO and an adatom, a finer k-mesh than the energies' moved an energy of adsorption by up to 0.07 eV (5.8%), a wider cell (where the site was the same) by 0.02 eV (1.8%), and more held layers by 0.10 eV (8.0%), where the percentages are of those energies' mean size. The film is taken to be this form of the crystal, though it may grow in another, or be amorphous.", "method": "Plane-wave PAW DFT in our DFT code. rev-vdW-DF2 made the structures and vibrations, from starts that learned potentials proposed, and r²SCAN+rVV10, optB88-vdW and RPBE are single points on those structures. optB88-vdW is close kin to rev-vdW-DF2, so their agreement shows little, and RPBE has no dispersion, so it binds large fragments too weakly. A star marks what is adsorbed. Each fragment is alone in its cell on a clean face, where a film that grows is crowded and rough. Energies are electronic, with no zero-point energy unless they say so. The slab is Al64Cu24, with its lowest 48 atoms held, in a cell of 1.46 nm² by 25 Å, with a dipole correction. Its k-mesh is 3×3 for structures and 3×3 for energies, which are extrapolated from a Gaussian smearing of 0.2 eV. Each energy had a search for lower electronic states. rev-vdW-DF2's also tested for a magnet, and the other methods have spin only where it found one. Wavenumbers are with the slab held still, so by the reduced mass the stretch of a bond to one of its atoms is too low, by up to about half where that atom is much the lighter. Reactants and products are each at their lowest found, and apart, from runs that aren't among those timed here. For a metal complex that any cycle doses, a whole silane, H2, O2, O3 and N2O, that is only among the forms in which it lands from the gas. Atoms count as bonded within 1.22 times the sum of their covalent radii plus 0.1 Å, and hollows of different stacking aren't told apart.", "search": "The learned potential PET-MAD began 18 scans and 40 guesses with the bonds half made, and refined the lowest, which it also tried at 24 other places. Another learned potential climbed from 32 copies of the lowest tops. DFT tried 4 of the lowest paths, and a lower one may exist. Moves between sites and conformers are taken to be faster than the step. One calculator jumped between all these structures, which is the likely cause of any warning on its trajectory's energy.", "known_errors": ["Against 15 barriers of small molecules on Ru, Rh, Ir and NiAl, derived from measurements (three are those of functionals that match molecular beams, one of them RPBE), the mean absolute error was 0.41 eV (46% of the mean size) in rev-vdW-DF2, 0.50 (55%) in r²SCAN+rVV10, 0.35 (39%) in optB88-vdW and 0.16 (18%) in RPBE. On average rev-vdW-DF2 put the 7 from the gas 0.56 eV (77%) too low, the 5 splittings on the surface 0.29 eV (31%) too low and the 3 recombinations 0.28 eV (22%) too high. In rev-vdW-DF2, 29 differences between them of over 0.2 eV (0.87 on average) were 58% off, and 86% had the right sign. So rev-vdW-DF2 missed our pass mark (0.2 eV and 25%, with differences under 50% off and 85% right in sign). RPBE met it. Trends between faces are barely tested. No measured case had a halogen, a precursor or a large ligand, or was on Mo or a silicide.", "In all 26 whole reactions that were checked against tabulated enthalpies (of metal halides, carbonyls and RuO₄), all four methods put the way from the gaseous precursor to the film too far uphill, by a mean 1.6 to 1.9 eV a molecule (47% to 57% of the mean size). Their spread doesn't show this error, and how it's shared among the steps is unknown.", "A random 162 steps were searched again on PET-MAD alone, about three times as hard and from another seed. In rev-vdW-DF2 its top was over 0.1 eV lower (about 14% of a typical barrier) in 24, and that much higher in 11. Only 10 of the lower ones were converged saddles that lead to the products, and those were at most 0.5 eV lower.", "As a test of the program alone, VASP made r²SCAN+rVV10 single points on the same structures for 1099 steps of smaller fragments without spin. Its barriers differed from our DFT code's by a mean 0.004 eV (0.6% of their mean size), and by at most 0.03."], "outcome": "The top is a saddle that was converged on DFT's forces, with a negative curvature along its mode. DFT relaxations from its two sides gave the structures before and after it. Those could stop at 0.05 eV/Å, so either may be a shelf and no true minimum. It's the highest point of a path of several stages, not all of which DFT followed.", "top_above_the_reactants_eV": {"rev-vdW-DF2": 0.65, "r²SCAN+rVV10": 0.52, "optB88-vdW": 0.78, "RPBE": 0.72, "range": "0.26 eV, 39% of their mean size (0.26 eV without RPBE)"}, "reaction_energy_eV": {"rev-vdW-DF2": 0.37, "r²SCAN+rVV10": 0.26, "optB88-vdW": 0.39, "RPBE": 0.39, "range": "0.13 eV, 37% of their mean size (0.13 eV without RPBE)", "signs": "agree"}, "rates": {"about": "By transition-state theory, at kT/h over the highest in free energy of the top and the two sides, with no tunnelling, diffusion or count of equivalent paths. Where two fragments meet, a constant is per site, and is to be multiplied by both coverages. The adsorbate's atoms vibrate harmonically on a rigid slab, with imaginary modes and those under 50 cm⁻¹ raised to that, which understates the entropy of what is loosely bound.", "°C": [200, 300, 400], "forward": {"rev-vdW-DF2_zero_point_change_to_the_top_eV": -0.05, "rev-vdW-DF2_prefactor_over_the_top_at_300_°C_per_s": "1.5e+13", "log10_rate_constant_per_s": {"rev-vdW-DF2": [6.7, 7.9, 8.7], "r²SCAN+rVV10": [8.1, 9.0, 9.7], "optB88-vdW": [5.3, 6.8, 7.8], "RPBE": [5.9, 7.2, 8.2], "range": [2.8, 2.2, 1.9], "range_without_RPBE": [2.8, 2.2, 1.9]}}, "backward": {"rev-vdW-DF2_zero_point_change_to_the_top_eV": -0.02, "rev-vdW-DF2_prefactor_over_the_top_at_300_°C_per_s": "2.3e+10", "log10_rate_constant_per_s": {"rev-vdW-DF2": [7.8, 8.1, 8.4], "r²SCAN+rVV10": [7.9, 8.3, 8.5], "optB88-vdW": [6.6, 7.1, 7.5], "RPBE": [7.2, 7.7, 8.0], "range": [1.3, 1.2, 1.0], "range_without_RPBE": [1.3, 1.2, 1.0]}}}, "in_rev-vdW-DF2": {"apart": {"CuH*": "Cu to 4 Al and 1 Cu; H to 1 Al", "H*": "H to 1 Al", "Cu*": "Cu to 4 Al and 2 Cu", "H2*": "no bond to the slab"}, "along_the_path": {"before": {"eV_against_the_top_on_the_structures_mesh": -0.97, "parting_Cu1–H2_Å": 1.64, "forming_H2–H3_Å": 3.05, "bonded": "Cu to 4 Al and 1 Cu; H to 1 Al (×2)"}, "top": {"eV_against_the_top_on_the_structures_mesh": 0.0, "parting_Cu1–H2_Å": 1.53, "forming_H2–H3_Å": 1.29, "bonded": "Cu to 4 Al and 1 Cu"}, "after": {"eV_against_the_top_on_the_structures_mesh": -0.39, "parting_Cu1–H2_Å": 1.71, "forming_H2–H3_Å": 0.82, "bonded": "Cu to 4 Al and 1 Cu"}}, "at_the_top": {"bonds_to_the_slab_Å": {"Cu1–Cu(s)": [2.35], "Cu1–Al(s)": [2.46, 2.51, 2.57, 2.57]}, "own_bonds_Å": {"Cu1–H2": 1.53, "Cu1–H3": 1.55}, "bader_charge_e": -1.11, "bader_charges_e": {"Cu1": -0.78, "H2": -0.13, "H3": -0.2}, "work_function_eV": {"clean": 4.06, "with_it": 4.23}, "d_band_centre_of_the_bonded_atoms_when_clean_eV": -3.8, "largest_move_of_a_slab_atom_Å": 0.26, "wavenumbers_cm-1": "1132i 116 145 186 242 310 488 1631 1778", "structure_Å": "Cu1 0.00 0.00 1.25; H2 0.08 -0.16 2.78; H3 0.65 -1.11 2.12; Cu(s) 0.01 -0.02 -1.09; Al(s) -2.09 -0.94 0.08; Al(s) -0.99 2.01 0.23; Al(s) 1.02 -2.05 0.20; Al(s) 2.06 1.02 0.11"}}, "doubts": ["Some of these results are doubtful; see the notes after them."], "notes_on_the_results": {"doubts": ["Cu* moves distant atoms of the slab by up to 0.63 Å, so its energy may include a change of the face itself.", "The minimum just before the top, with the reactants side by side, lies 0.33 eV below them apart, so the barrier from there is that much higher."]}, "run_times": ["a search for a fragment's poses with the learned potential PET-MAD (90 atoms): 140 s on 16 vCPUs (AMD EPYC).", "a search for a step's saddles with the learned potential PET-MAD (91 atoms): 2,723 s on 16 vCPUs (AMD EPYC).", "rev-vdW-DF2 search for a saddle and its ends in our DFT code, with the learned potential PET-MAD choosing the steps, 2 runs (91 atoms): 1,018 to 2,128 s each on 16 vCPUs (AMD EPYC).", "rev-vdW-DF2 relaxation of a slab in our DFT code (88 atoms): 45 s on 16 vCPUs (AMD EPYC).", "rev-vdW-DF2 single point on a slab in our DFT code, with a search for lower electronic states, 3 runs (88 to 91 atoms): 29 to 303 s each on 16 vCPUs (AMD EPYC).", "r²SCAN+rVV10 single point on a slab in our DFT code, with a search for lower electronic states, 2 runs (88 to 91 atoms): 112 to 164 s each on 16 vCPUs (AMD EPYC).", "optB88-vdW single point on a slab in our DFT code, with a search for lower electronic states, 2 runs (88 to 91 atoms): 32 to 52 s each on 16 vCPUs (AMD EPYC).", "RPBE single point on a slab in our DFT code, with a search for lower electronic states, 2 runs (88 to 91 atoms): 34 to 50 s each on 16 vCPUs (AMD EPYC).", "searches for saddles and their ends with a learned potential, and not DFT (91 atoms): 20 s on one shared H100.", "rev-vdW-DF2 force constants of an adsorbate by finite differences in our DFT code (91 atoms): 459 s on 16 vCPUs (AMD EPYC)."]}